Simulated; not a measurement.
{"formula": "CsAlF4", "space_group": "P-62m", "property": "effective masses", "method": {"name": "r²SCAN without spin–orbit coupling or phonons, as the bare bands' conductivity masses, averaged over each edge's carriers at 300 K", "program": "The DFT code and BoltzTraP2 26.3.1", "known_error": "We have no test on bands as narrow as its holes', whose masses depend strongly on the functional, and whose real carriers often hop as small polarons, while in our tests the electrons' masses of 12 semiconductors were 8% off HSE06's."}, "notes": ["A carrier's mass is the harmonic mean over directions.", "The distance to the next band is the least at one k-point, among the states within 0.1 eV of the edge.", "A density-of-states mass gives the effective density of states at 300 K, and can lie under the conductivity mass where a band isn't parabolic.", "The remaining notes are on the crystal's structure and ground state.", "The gap of a halide in r²SCAN is typically 25 to 35% too narrow, by our tests."], "structure": {"cell": {"a": 9.467, "c": 3.717}, "sites": [["Cs", "3f", 0.4305, 0, 0], ["Al", "3g", 0.7828, 0, 0.5], ["F", "3f", 0.7908, 0, 0], ["F", "3g", 0.1546, 0, 0.5], ["F", "6k", 0.1572, 0.7357, 0.5]], "relaxed_in": "r²SCAN", "starting_structure": "a measured one from the Crystallography Open Database"}, "values": {"electron_mass_mₑ": 0.58, "electron_masses_by_direction_mₑ": {"in the ab plane": 0.52, "along c": 0.72}, "electron_density_of_states_mass_mₑ": 0.57, "effective_density_of_conduction_states_at_300_K_per_cm3": 1.1e+19, "conduction_bottom_at": "Γ", "distance_to_the_next_conduction_band_eV": 0.74, "hole_mass_mₑ": 25, "hole_masses_by_direction_mₑ": {"in the ab plane": 49, "along c": 12}, "hole_density_of_states_mass_mₑ": 21, "effective_density_of_valence_states_at_300_K_per_cm3": 2.5e+21, "valence_top_at": "K", "distance_to_the_next_valence_band_eV": 0.0}, "ground_state": {"method": "r²SCAN", "program": "dft", "energy_above_hull_meV_per_atom": 0, "magnetic_order": "none"}, "run_times": {"this_property": ["r²SCAN single point with band energies, 2 runs (18 atoms, 54 k-points): 20 s (bands at 1 k-point) and 23 s (bands at 30 k-points) on 4 vCPUs (AMD EPYC).", "r²SCAN single point with band energies, 4 runs (18 atoms, 54 k-points): from 11 s (bands at 45 k-points) to 27 s (bands at 320 k-points) on 16 vCPUs (AMD EPYC), summing to 77 s.", "BoltzTraP2, band interpolation and Boltzmann transport (18 atoms, 10 bands, 163 irreducible k-points): 5 s on 4 vCPUs (Intel Xeon).", "Together these used 24 vCPU-minutes."]}}